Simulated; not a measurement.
{"formula": "AgCuCdGeSe4", "space_group": "I-4", "property": "point defect", "of": {"defect": "Nd on Cd's site"}, "method": {"name": "HSE06 supercell at one k-point, with the atoms held where r²SCAN+rVV10 left them after a search in PBEsol, and corrected for its size, with the 4f electrons of Nd held in the core, as many as Nd³⁺ has", "program": "VASP 6.6.1, with our DFT code for the band gap and the permittivities, and pydefect 0.10.1 for the correction", "known_error": "This sort of defect wasn't checked systematically, but donors' levels deeper than 0.1 eV were 0.3 eV from measured ones on average, and anion vacancies' 0.5 eV; any level at which the 4f shell of Nd gains or loses an electron is missing, and so is any charge that needs one."}, "notes": ["Charges from +1 to −1 were calculated, in a supercell of 48 atoms whose images lie 10.9 Å apart. There, at one mean-value k-point, away from Γ, VASP relaxed eleven defect structures with PBEsol, and then, with r²SCAN+rVV10, the best at each charge that the defect held. A relaxation stops, often at its first step in the second functional, once it is predicted to gain under 4 meV more in the first or 8 meV in the second, and that gain is counted. One that runs out of steps may have up to 50 meV left. The size correction (after Kumagai and Oba) uses a static permittivity of 11.8 to 12.9 by axis, from our DFT code's perturbation theory with r²SCAN. That functional gives this crystal a direct gap of only 0.16 eV, so the permittivity is a rough one, from a coarse k-mesh that avoids the points of high symmetry.", "The 4f electrons of Nd are held in the core, so any band edge, level or trapping that they would bring is left out.", "A shallow level's depth isn't the hybrid's own, since the model takes its mass and permittivity from the study in r²SCAN.", "The remaining notes are on the crystal's structure and ground state.", "r²SCAN+rVV10 puts Cu's and Ag's filled d levels too high, so such a compound's gap is typically 0.6 to 1.1 eV too narrow, and can close."], "caution": "Some of these results are doubtful; see the notes after them.", "structure": {"cell": {"a": 5.863, "c": 11.303}, "sites": [["Ag", "2a", 0, 0, 0], ["Cu", "2b", 0, 0, 0.5], ["Cd", "2c", 0, 0.5, 0.25], ["Ge", "2d", 0, 0.5, 0.75], ["Se", "8g", 0.2134, 0.2544, 0.6222]], "relaxed_in": "r²SCAN+rVV10", "starting_structure": "a calculated one from the Open Quantum Materials Database"}, "values": {"host_band_gap_eV": 0.81, "stable_charges": [1, 0], "transition_levels": [{"charges": "+1/0", "above_valence_band_eV": 0.81, "below_conduction_band_eV": 0.0, "kind": "shallow donor"}]}, "ground_state": {"method": "r²SCAN+rVV10", "program": "our DFT code", "energy_above_hull_meV_per_atom": 13, "magnetic_order": "none"}, "notes_on_the_results": {"notes": ["VASP then ran HSE06 on two of the defect's structures and on the perfect cell, with the atoms held. Those are the states that were stable in r²SCAN or might become so, and the hybrid hasn't tested any other charge. The valence-band top is the perfect cell's highest level, moved by r²SCAN's step from its k-point to the true top, and the gap of 0.8 eV is HSE06's by our DFT code.", "As the Fermi level rises through the gap, the defect's charge goes from +1 to 0. (+1/0) is shallow: no deeper state of its electron was found, and a hydrogen-like model with a calculated band mass of 0.081 free-electron masses binds it by under 0.01 eV. No negative state was found to be stable in the gap.", "Counting from the valence-band top, the study from r²SCAN+rVV10's energies, in the same gap, has (+1/0) shallow, under 0.01 eV from the conduction-band bottom by a hydrogen-like model.", "At a charge of +1, it has 4 Se at 2.85 Å, where Cd had 4 Se at 2.67 Å.", "With so narrow a gap in r²SCAN the bands are far from parabolic, so the band mass is rough, and so is a shallow level's depth. Only the nearest neighbours are listed, so longer bonds may be left out."]}, "run_times": {"this_property": ["Our DFT code, r²SCAN single point, 2 runs (8 atoms): 11 s (4×4×4 k-mesh) and 22 s (200 k-points) on 4 vCPUs (AMD EPYC).", "Our DFT code, r²SCAN single point with band energies, 3 runs (8 atoms): from 16 s (128 k-points, bands at 3 k-points) to 35 s (128 k-points, bands at 97 k-points) on 4 vCPUs (AMD EPYC), summing to 67 s.", "Our DFT code, HSE06 single point with band energies, 2 runs (8 atoms, 75 k-points): 71 s (bands at 3 k-points) and 2.5 min (bands at 1 k-point) on 16 vCPUs.", "Our DFT code, HSE06 single point (8 atoms, 75 k-points): 42 s on 16 vCPUs (AMD EPYC).", "Our DFT code, r²SCAN DFPT permittivity and Born charges with their ground state (8 atoms, 4×4×4 k-mesh): 3.6 min on 16 vCPUs (AMD EPYC).", "Our DFT code, r²SCAN DFPT Γ-point phonons with their ground state (8 atoms, 4×4×4 k-mesh): 11 min on 16 vCPUs (AMD EPYC).", "pydefect, finite-size charge corrections, 11 runs: 2 to 3 s each on 4 vCPUs (AMD EPYC), summing to 30 s.", "Its runs, timed or not, include those on the perfect crystal, and the semilocal search for the defect's structures."]}}